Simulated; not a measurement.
{"formula": "PbTiO3", "space_group": "C2/m", "property": "Bader charges", "method": {"name": "r²SCAN+rVV10, with Bader's analysis of the density", "program": "our DFT code", "known_error": "In our tests on over 100 crystals, our DFT code's and VASP's mean charges of an element differed by 0.01 e in the median, and by about 0.3 e at most, in perchlorates, where our DFT code's match a calculation with all the electrons."}, "notes": ["Sites are numbered by element in the order of the structure's list, and are given only where an element's atoms differ by 0.05 e or more.", "A Bader charge is not an oxidation state: in a salt it's usually smaller, and in an alloy it also counts how the atoms share the space.", "Our own script averages the atoms' charges, and gives any maximum of the density on a bond between two like atoms of a non-metal or metalloid to those atoms.", "The values leave out spin–orbit coupling.", "The remaining notes are on the crystal's structure and ground state.", "The gap in r²SCAN+rVV10 is typically 20 to 30% too narrow, by our tests."], "caution": "The crystal's structure or ground state is in some doubt; see the notes after the results.", "values": {"mean_charges_e": {"Pb": 1.37, "Ti": 2.33, "O": -1.23}, "charges_of_unlike_sites_e": {"O1": -1.26, "O2": -1.19, "O3": -1.25}, "mean_basin_volumes_Å3": {"Pb": 21.3, "Ti": 7.0, "O": 13.4}}, "structure": {"cell": {"a": 10.094, "b": 3.822, "c": 7.17, "beta": 98.97}, "sites": [["Pb", "4i", 0.1122, 0, 0.3585], ["Ti", "4i", 0.3642, 0, 0.0884], ["O", "4i", 0.1664, 0, 0.9621], ["O", "4i", 0.3317, 0, 0.3319], ["O", "4i", 0.4427, 0, 0.8319]], "relaxed_in": "r²SCAN+rVV10", "starting_structure": "a calculated one from the Alexandria database"}, "ground_state": {"method": "r²SCAN+rVV10", "program": "our DFT code", "energy_above_hull_meV_per_atom": 66, "magnetic_order": "none"}, "notes_on_the_results": {"notes": ["The remaining notes are on the crystal's structure and ground state.", "The crystal lies 66 meV per atom above another structure of this formula, a measured one (COD 2107521) in space group P4mm."]}, "run_times": {"this_property": ["Our DFT code, r²SCAN+rVV10 single point with Bader charges (10 atoms, 300 k-points): 7 s on 16 vCPUs (AMD EPYC)."]}}